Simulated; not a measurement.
{"formula": "MnPdAu", "space_group": "Cm", "property": "altermagnetism and spin splitting", "method": {"name": "r²SCAN", "program": "dft", "known_error": "Its classing of a given order agreed with a second analysis for all 137 antiferromagnets in our tests, so it is as sure as the calculated order and structure."}, "notes": ["These values belong to the calculated collinear order, which may well not be the real one, and another order would have others.", "In the calculated order, spins are opposed in all of the Mn–Mn pairs at 2.92 Å and in none at 3.71 Å. The real crystal's pattern can be another.", "The values leave out spin–orbit coupling.", "The remaining notes are on the crystal's structure and ground state.", "r²SCAN can give a metal moments that are too large, or that the real one lacks, and can choose the wrong order.", "r²SCAN's large moments on Mn made several metals' volumes over 5% too large in our tests."], "caution": "The crystal's structure or ground state is in some doubt; see the notes after the results.", "structure": {"cell": {"a": 9.162, "b": 3.708, "c": 2.917, "beta": 107.52}, "sites": [["Mn", "2a", 0, 0, 0], ["Pd", "2a", 0.3473, 0, 0.3452], ["Au", "2a", 0.6684, 0, 0.6693]], "relaxed_in": "r²SCAN", "starting_structure": "a calculated one from the Alexandria database"}, "values": {"is_altermagnet": false, "largest_spin_moment_within_a_sphere_μB": 4.16}, "ground_state": {"method": "r²SCAN", "program": "dft", "energy_above_hull_meV_per_atom": 28, "magnetic_order": "antiferromagnetic"}, "notes_on_the_results": {"notes": ["It isn't an altermagnet, since a translation takes one spin's atoms to the other's, which makes the two spins' bands the same at every k-point. None of the orders that were searched is one.", "The remaining notes are on the crystal's structure and ground state.", "The crystal's relaxation began in space group I4mm with 3 atoms in the primitive cell, and didn't keep that symmetry.", "The pattern of the opposed spins is in doubt, since the order that was lowest in rougher runs seems to lack a change of structure by which the ground state gained.", "Against the structure on which the magnetic orders were first compared, the lowest one's relaxation strains the crystal by up to 13.5%."]}}